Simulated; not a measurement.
{"material": "amorphous In₉₂W₈ oxide", "nominal_atomic_percent": {"In": 35.11, "O": 61.83, "W": 3.05}, "how_its_cells_were_made": "The learned potential PET-MAD-S 1.6 cooled 6 melts of about 100 atoms (starting temperature 3000 to 3500 K) at 66 to 76 K/ps, with its pressure corrected to DFT's, to 45% of their starting temperature, and then to 300 K in a few ps. VASP, in r²SCAN+rVV10 without spin, then relaxed each glass's atoms and volume at 0 K. Springs kept the hot anions from pairing. So fast a quench leaves more disorder than a real glass has, and the composition may really crystallise or unmix.", "cell": "Number 2 of 6. One cell's values scatter about the glass's.", "atoms_in_the_cell": {"In": 36, "O": 63, "W": 3}, "structure": {"method": "A learned potential's quench, last relaxed in r²SCAN+rVV10 by our DFT code.", "cubic_cell_side_angstrom": 11.011, "positions_angstrom": {"In": [[10.94, 1.26, 1.76], [8.25, 6.05, 8.57], [8.73, 9.57, 7.18], [9.04, 1.54, 5.14], [2.11, 6.46, 10.34], [8.64, 10.08, 2.18], [2.2, 0.45, 10.51], [10.52, 8.42, 10.21], [5.39, 7.51, 6.51], [4.78, 5.57, 3.7], [10.86, 7.01, 7.01], [1.39, 1.1, 6.45], [9.6, 4.25, 3.34], [5.07, 8.37, 10.01], [4.56, 2.19, 6.29], [7.48, 2.11, 8.6], [5.16, 0.39, 0.73], [4.76, 10.68, 8.1], [2.86, 3.53, 1.3], [10.45, 1.02, 9.3], [5.4, 8.53, 2.48], [2.76, 0.7, 3.02], [2.38, 8.8, 1.65], [2.03, 9.17, 8.11], [7.71, 10.17, 10.3], [1.49, 3.84, 4.27], [10.6, 4.06, 10.71], [2.77, 7.89, 4.75], [10.8, 7.02, 2.41], [2.8, 4.86, 6.98], [7.16, 4.65, 6.03], [5.89, 10.38, 5.01], [10.96, 9.71, 4.61], [10.26, 3.9, 7.06], [8.05, 2.28, 0.66], [8.11, 7.69, 4.45]], "O": [[5.56, 3.63, 5.17], [6.3, 5.99, 7.61], [7.06, 8.94, 6.12], [10.13, 5.07, 8.9], [4.44, 3.79, 7.76], [0.85, 5.24, 6.43], [9.13, 2.65, 9.86], [5.66, 3.91, 2.58], [8.9, 8.84, 0.42], [0.32, 5.35, 3.46], [3.13, 4.46, 3.13], [4.08, 8.57, 7.94], [4.03, 10.16, 2.31], [0.23, 2.2, 7.77], [0.7, 1.92, 10.77], [10.54, 3.09, 4.97], [1.58, 0.1, 4.67], [8.33, 2.91, 6.8], [8.98, 5.64, 6.51], [10.08, 10.98, 6.17], [6.47, 6.33, 4.82], [6.98, 1.11, 4.84], [1.28, 8.39, 3.42], [6.76, 4.08, 9.19], [4.56, 1.64, 3.81], [3.72, 6.2, 5.62], [5.28, 6.28, 10.18], [7.47, 4.35, 0.86], [1.52, 4.7, 0.22], [8.68, 0.1, 8.63], [6.44, 9.41, 8.83], [0.98, 7.48, 8.86], [7.68, 6.74, 10.43], [6.46, 6.79, 1.9], [9.19, 0.46, 0.67], [6.12, 9.47, 0.66], [0.79, 7.67, 0.7], [0.54, 10.18, 9.59], [3.29, 5.67, 8.81], [2.44, 0.24, 8.08], [6.69, 1.4, 2.11], [3.75, 7.26, 2.78], [4.05, 10.61, 10.11], [1.43, 10.72, 1.46], [9.81, 0.41, 3.41], [4.26, 0.13, 6.06], [6.72, 1.13, 10.46], [4.34, 3.79, 10.67], [9.71, 8.25, 5.73], [2.53, 2.91, 5.92], [9.82, 3.1, 1.59], [1.36, 8.5, 6.24], [5.85, 1.36, 7.71], [4.7, 8.66, 4.83], [7.89, 3.28, 3.99], [3.47, 1.56, 1.03], [3.26, 8.08, 10.92], [9.78, 5.85, 0.76], [1.48, 2.39, 2.69], [8.69, 6.16, 2.97], [9.35, 7.96, 8.44], [9.68, 8.61, 3.19], [7.06, 9.41, 3.41]], "W": [[6.16, 2.49, 3.53], [5.03, 4.72, 9.34], [7.89, 6.04, 1.05]]}}, "density": {"method": "The volume that VASP's r²SCAN+rVV10 gave after the learned potential's quench.", "known_error": "It was 4% from the measured density (root mean square) in 45 oxide glasses and dense films.", "g_per_cm3": 7.08}, "thermal_conductivity": {"method": "Calculated by the harmonic theory of Allen and Feldman, in r²SCAN+rVV10 without spin, by our plane-wave PAW DFT code. That relaxed the cell's atoms again at its volume, to 0.003 eV/Å, and found its force constants by perturbation theory, at 500 eV and Γ. They were interpolated to 4×4×4 wavevectors, with the long-ranged forces of the Born charges. A mode's diffusivity sums its couplings to the others by the heat flux, and we gave that sum's delta function a Gaussian's standard deviation of 0.99 meV, which is four spacings of the lower half of the modes. The modes have Bose–Einstein statistics, and the structure is frozen at every temperature. Anharmonicity, the long free paths of sound waves, any electrons' heat and a film's interfaces are left out.", "known_error": "It usually reads low, and it failed its check on films. For about 55 bulk oxide glasses at room temperature, it gave a median 0.8 of the measured value, and 0.65 to 1.1 for eight in ten. About a quarter of those were measured as diffusivities, which we multiplied by our own heat capacities. For 19 oxide and nitride films the median was 0.8 too, but that range was 0.5 to 1.6, and it predicted the changes between one laboratory's films no better than assuming none. In–Zn and In–Ga–Zn oxides read 0.45 to 0.75, and no oxide of Hf or Zr could be checked. Other temperatures are nearly unchecked, and the cold values can be much lower still, as Si₃N₄'s was at 100 K.", "cautions": ["Some of these results are doubtful; see the notes after them."], "at_300_k_w_per_m_k": 0.821, "along_x_y_and_z_at_300_k_w_per_m_k": [0.833, 0.802, 0.829], "by_temperature_w_per_m_k": {"100 K": 0.462, "150 K": 0.608, "200 K": 0.708, "250 K": 0.776, "300 K": 0.821, "400 K": 0.876, "500 K": 0.905, "600 K": 0.922}, "notes_on_the_results": {"cautions": ["In this cell, the Bragg reflections are near or over our limit for a glass, so there may be some crystalline order."]}}, "dielectric_response": {"method": "Perturbation theory in r²SCAN+rVV10 by our DFT code, on a shifted 2×2×2 mesh, with the ions' part from the harmonic modes at Γ. One soft mode can dominate that part in a cell.", "known_error": "These weren't themselves checked against measurements. In 356 oxide cells both constants were a median 2% above those of a method in VASP, whose static constant erred by about 25% against measured oxides. That one was 1.6 to 1.8 times too high for five of nine films with much La or Zr, and only 0.4 to 0.6 of the four highest measured constants, those of Nb₂O₅, SrTa₂O₆, LaLuO₃ and a bismuth borate.", "electronic_dielectric_constant": 4.53, "static_dielectric_constant": 15.7, "mean_born_charges_e": {"In": 3.34, "O": -2.18, "W": 5.84}}, "run_times": ["r²SCAN+rVV10 relaxation, perturbation theory with a field and Allen–Feldman sums in our DFT code (102 atoms): 714 s on 16 vCPUs (AMD EPYC)."]}